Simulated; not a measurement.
{"series": "Cl on the dangling bonds in a stack of HfO₂/SiO₂ on Si₀.₅Ge₀.₅(001)", "what_changes": "the site", "about": "These values are gathered from the members' own records, and the series may have further members that aren't given here. A pair of members is compared in the methods that have both. The methods disagree on it if two put it in opposite orders, each by more than any stated margin, and it's otherwise too close to tell if one is within that margin. Signs are counted likewise. A percentage is null where the mean size is within the margin. Agreement between methods doesn't show that they're right.", "quantities": [{"quantity": "the binding energy against the free atoms or radicals, in eV, with the Fermi level at mid-gap in Si₀.₅Ge₀.₅", "methods_and_checks": ["Plane-wave PAW DFT, with waves that fade out about a cutoff of 510 eV and end at 561, the one k-point (¼, ¼, ¼) and 0.01 eV of Gaussian smearing. The meta-GGA r²SCAN and the screened hybrid HSE06 each relaxed all the atoms, at a fixed lattice. The learned potential PET-MAD proposed the forms. Each defect is in its lowest held charge, and a group such as OH is whole unless a note says otherwise. A layer's band edges are calculated apart, in the same functional on a k-mesh, and lined up by the potential at its inner atoms. They are the bulk material's, and lack a thin layer's confinement, though a monolayer's are those of the lone sheet. A crystal's have r²SCAN's shift from spin–orbit coupling, which nothing else has, and a glass's lie in the tails of its bands. Against 10 measured activation energies of H₂'s reaction with dangling bonds and of the H's loss, with zero-point terms, HSE06 was 0.35 eV off on average (16% of their size). That missed our marks, but beat predicting no change between like cases. The others' mean misses were: HISS 0.36 eV (17%), r²SCAN 0.39 eV (18%). At the Si and Ge of a channel, its barriers counted from H₂ in the gas were on average 0.33 eV too low (21%), and its energies to free an H atom 0.48 eV too high (18%). Some of the measured barriers count from H₂ dissolved in the oxide, which could move that first error by 0.1 eV (6%) either way. Those are all in Si, SiGe, SiC or SiO₂, and no other material's, passivant's or step's energy was checked. r²SCAN's anharmonic X–H stretches were on average 2.6% from 12 measured ones, some of them on free surfaces. That failed our check, as it did no better between like cases than predicting no change. Against 10 measured levels of dangling bonds at Si and SiC under SiO₂, HSE06 was 0.58 eV off on average (28% of the gap). That failed our check, as it did no better between like cases than predicting no change. On Si its +1/0 levels were on average 0.31 eV too low (28%), and its 0/−1 levels 0.13 eV too high (12%). On SiC those of a C adatom over a second-layer C, which may not be the measured centre, were 2.01 eV too high (62%). Against 46 measured levels of main-group defects in bulk crystals, placed in the middle of such stacks' channels, HSE06 gave a value for 43, and was 0.13 eV off on average (7% of the gap). That missed our marks, but beat predicting no change between like cases. Against 24 measured levels of transition metals placed likewise, HSE06 was 0.18 eV off on average (13% of the gap). That passed our check. Against 9 measured levels in insulators, which are less surely assigned, HSE06 gave a value for 7, and was 0.54 eV off on average (8% of the insulator's calculated gap), mostly too low. That missed our marks, but beat predicting no change between like cases. Against 36 measured valence offsets at insulators, HSE06 was 0.73 eV off on average (36% of their size), mostly too low. That missed our marks, but beat predicting no change between like cases. HSE06's isotropic hyperfine couplings were a median of 22% from 9 measured ones. That missed our marks, but beat predicting no change between like cases. For HfO₂/SiO₂ on Si₀.₅Ge₀.₅(001), the HSE06 barrier for holes from amorphous HfO₂ into amorphous SiO₂, as a mean over its interfaces, is 0.54 eV (53%) under the median of 2 laboratories' measurements. For HfO₂/SiO₂ on Si₀.₅Ge₀.₅(001), the HSE06 barrier for electrons from Si₀.₅Ge₀.₅ into amorphous SiO₂, as a mean over its interfaces, is 0.75 eV (24%) under one laboratory's measurement. "], "members": [{"member": "a dangling bond on Si, backed by one Ge, one O and one Si, at H102, 0.6 Å into the Si₀.₅Ge₀.₅ from interface 1, the upper (001) face of Si₀.₅Ge₀.₅ under SiO₂", "note": "The stack was built round an H atom at this site, so a larger passivant may have less room than one that was there as the insulator grew.", "HSE06": 3.8, "HISS": 3.87, "r²SCAN": 3.97}, {"member": "a dangling bond on Si, backed by one Ge, one O and one Si, at H114, 0.4 Å into the Si₀.₅Ge₀.₅ from interface 4, the lower (001) face of Si₀.₅Ge₀.₅ under SiO₂", "note": "The stack was built round an H atom at this site, so a larger passivant may have less room than one that was there as the insulator grew.", "HSE06": 4.36, "HISS": 4.41, "r²SCAN": 4.49}, {"member": "a dangling bond on Si, backed by two Si and one Ge, at H104, 0.6 Å into the Si₀.₅Ge₀.₅ from interface 1, the upper (001) face of Si₀.₅Ge₀.₅ under SiO₂", "note": "At mid-gap HSE06 has the charge −1 when bare, and 0 with the passivant. The stack was built round an H atom at this site, so a larger passivant may have less room than one that was there as the insulator grew.", "HSE06": 3.97, "HISS": 4.07, "r²SCAN": 4.03}], "agreement": {"margin": 0.05, "all methods": {"on_each_member's_sign": {"agree": 3, "disagree": 0}, "on_each_pair's_order": {"agree": 3, "disagree": 0}}, "HISS against HSE06": {"on_each_member's_sign": {"agree": 3, "disagree": 0}, "on_each_pair's_order": {"agree": 3, "disagree": 0}, "mean_difference": 0.0733, "mean_absolute_difference_as_percent_of_the_mean_size": 1.8, "mean_absolute_difference_in_changes_between_members_as_percent_of_their_mean_size": 8.9}, "r²SCAN against HSE06": {"on_each_member's_sign": {"agree": 3, "disagree": 0}, "on_each_pair's_order": {"agree": 3, "disagree": 0}, "mean_difference": 0.12, "mean_absolute_difference_as_percent_of_the_mean_size": 3.0, "mean_absolute_difference_in_changes_between_members_as_percent_of_their_mean_size": 19.6}}}, {"quantity": "the energy that passivation takes up, in eV, with atoms exchanged with their elements and the Fermi level at mid-gap in Si₀.₅Ge₀.₅", "methods_and_checks": ["Plane-wave PAW DFT, with waves that fade out about a cutoff of 510 eV and end at 561, the one k-point (¼, ¼, ¼) and 0.01 eV of Gaussian smearing. The meta-GGA r²SCAN and the screened hybrid HSE06 each relaxed all the atoms, at a fixed lattice. The learned potential PET-MAD proposed the forms. Each defect is in its lowest held charge, and a group such as OH is whole unless a note says otherwise. A layer's band edges are calculated apart, in the same functional on a k-mesh, and lined up by the potential at its inner atoms. They are the bulk material's, and lack a thin layer's confinement, though a monolayer's are those of the lone sheet. A crystal's have r²SCAN's shift from spin–orbit coupling, which nothing else has, and a glass's lie in the tails of its bands. Against 10 measured activation energies of H₂'s reaction with dangling bonds and of the H's loss, with zero-point terms, HSE06 was 0.35 eV off on average (16% of their size). That missed our marks, but beat predicting no change between like cases. The others' mean misses were: HISS 0.36 eV (17%), r²SCAN 0.39 eV (18%). At the Si and Ge of a channel, its barriers counted from H₂ in the gas were on average 0.33 eV too low (21%), and its energies to free an H atom 0.48 eV too high (18%). Some of the measured barriers count from H₂ dissolved in the oxide, which could move that first error by 0.1 eV (6%) either way. Those are all in Si, SiGe, SiC or SiO₂, and no other material's, passivant's or step's energy was checked. r²SCAN's anharmonic X–H stretches were on average 2.6% from 12 measured ones, some of them on free surfaces. That failed our check, as it did no better between like cases than predicting no change. Against 10 measured levels of dangling bonds at Si and SiC under SiO₂, HSE06 was 0.58 eV off on average (28% of the gap). That failed our check, as it did no better between like cases than predicting no change. On Si its +1/0 levels were on average 0.31 eV too low (28%), and its 0/−1 levels 0.13 eV too high (12%). On SiC those of a C adatom over a second-layer C, which may not be the measured centre, were 2.01 eV too high (62%). Against 46 measured levels of main-group defects in bulk crystals, placed in the middle of such stacks' channels, HSE06 gave a value for 43, and was 0.13 eV off on average (7% of the gap). That missed our marks, but beat predicting no change between like cases. Against 24 measured levels of transition metals placed likewise, HSE06 was 0.18 eV off on average (13% of the gap). That passed our check. Against 9 measured levels in insulators, which are less surely assigned, HSE06 gave a value for 7, and was 0.54 eV off on average (8% of the insulator's calculated gap), mostly too low. That missed our marks, but beat predicting no change between like cases. Against 36 measured valence offsets at insulators, HSE06 was 0.73 eV off on average (36% of their size), mostly too low. That missed our marks, but beat predicting no change between like cases. HSE06's isotropic hyperfine couplings were a median of 22% from 9 measured ones. That missed our marks, but beat predicting no change between like cases. For HfO₂/SiO₂ on Si₀.₅Ge₀.₅(001), the HSE06 barrier for holes from amorphous HfO₂ into amorphous SiO₂, as a mean over its interfaces, is 0.54 eV (53%) under the median of 2 laboratories' measurements. For HfO₂/SiO₂ on Si₀.₅Ge₀.₅(001), the HSE06 barrier for electrons from Si₀.₅Ge₀.₅ into amorphous SiO₂, as a mean over its interfaces, is 0.75 eV (24%) under one laboratory's measurement. "], "members": [{"member": "a dangling bond on Si, backed by one Ge, one O and one Si, at H102, 0.6 Å into the Si₀.₅Ge₀.₅ from interface 1, the upper (001) face of Si₀.₅Ge₀.₅ under SiO₂", "note": "The stack was built round an H atom at this site, so a larger passivant may have less room than one that was there as the insulator grew.", "HSE06": -2.49, "HISS": -2.66, "r²SCAN": -2.68}, {"member": "a dangling bond on Si, backed by one Ge, one O and one Si, at H114, 0.4 Å into the Si₀.₅Ge₀.₅ from interface 4, the lower (001) face of Si₀.₅Ge₀.₅ under SiO₂", "note": "The stack was built round an H atom at this site, so a larger passivant may have less room than one that was there as the insulator grew.", "HSE06": -3.05, "HISS": -3.2, "r²SCAN": -3.19}, {"member": "a dangling bond on Si, backed by two Si and one Ge, at H104, 0.6 Å into the Si₀.₅Ge₀.₅ from interface 1, the upper (001) face of Si₀.₅Ge₀.₅ under SiO₂", "note": "At mid-gap HSE06 has the charge −1 when bare, and 0 with the passivant. The stack was built round an H atom at this site, so a larger passivant may have less room than one that was there as the insulator grew.", "HSE06": -2.66, "HISS": -2.86, "r²SCAN": -2.74}], "agreement": {"margin": 0.05, "all methods": {"on_each_member's_sign": {"agree": 3, "disagree": 0}, "on_each_pair's_order": {"agree": 3, "disagree": 0}}, "HISS against HSE06": {"on_each_member's_sign": {"agree": 3, "disagree": 0}, "on_each_pair's_order": {"agree": 3, "disagree": 0}, "mean_difference": -0.173, "mean_absolute_difference_as_percent_of_the_mean_size": 6.3, "mean_absolute_difference_in_changes_between_members_as_percent_of_their_mean_size": 8.9}, "r²SCAN against HSE06": {"on_each_member's_sign": {"agree": 3, "disagree": 0}, "on_each_pair's_order": {"agree": 3, "disagree": 0}, "mean_difference": -0.137, "mean_absolute_difference_as_percent_of_the_mean_size": 5.0, "mean_absolute_difference_in_changes_between_members_as_percent_of_their_mean_size": 19.6}}}]}